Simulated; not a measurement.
{"formula": "CuScCl4", "space_group": "C2/c", "property": "Bader charges", "method": {"name": "r²SCAN+rVV10, with Bader's analysis of the density", "program": "our DFT code", "known_error": "In our tests on over 100 crystals, our DFT code's and VASP's mean charges of an element differed by 0.01 e in the median, and by about 0.3 e at most, in perchlorates, where our DFT code's match a calculation with all the electrons."}, "notes": ["Sites are numbered by element in the order of the structure's list, and are given only where an element's atoms differ by 0.05 e or more.", "A Bader charge is not an oxidation state: in a salt it's usually smaller, and in an alloy it also counts how the atoms share the space.", "Our own script averages the atoms' charges, and gives any maximum of the density on a bond between two like atoms of a non-metal or metalloid to those atoms.", "The remaining notes are on the crystal's structure and ground state.", "r²SCAN binds monovalent Cu in halides too weakly against divalent Cu and the metal, by 0.3 to 0.5 eV for each Cu atom in our tests against measurement. So it makes the real CuCl, CuBr and CuI unstable, and halides with less Cu too stable.", "r²SCAN+rVV10 puts Cu's and Ag's filled d levels too high, so such a compound's gap is typically 1 to 2 eV too narrow, and can close."], "structure": {"cell": {"a": 7.591, "b": 14.937, "c": 6.212, "beta": 127.94}, "sites": [["Cu", "4e", 0, 0.1584, 0.25], ["Sc", "4e", 0, 0.5691, 0.25], ["Cl", "8f", 0.2232, 0.3136, 0.7491], ["Cl", "8f", 0.2398, 0.4477, 0.2565]], "relaxed_in": "r²SCAN+rVV10", "starting_structure": "a calculated one from the Alexandria database"}, "values": {"mean_charges_e": {"Cu": 0.68, "Sc": 2.0, "Cl": -0.67}, "charges_of_unlike_sites_e": {"Cl1": -0.63, "Cl2": -0.7}, "mean_basin_volumes_Å3": {"Cu": 15.9, "Sc": 9.7, "Cl": 28.3}}, "ground_state": {"method": "r²SCAN+rVV10", "program": "our DFT code", "energy_above_hull_meV_per_atom": 58, "magnetic_order": "none"}, "run_times": {"this_property": ["Our DFT code, r²SCAN+rVV10 single point with Bader charges (12 atoms, 144 k-points): 20 s on 16 vCPUs (Intel Xeon)."]}}